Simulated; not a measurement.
{"formula": "Pt2SbTe2", "space_group": "P6_3/mmc", "property": "optical response and colour of a metal", "method": {"name": "r²SCAN+rVV10", "program": "dft", "known_error": "In our tests on 21 metals, its reflectance near 633 nm missed the measured one by 4 percentage points in the median, but by 19 to 28 in copper, TiN and AuAl₂, and in an earlier test by 38 in VN."}, "notes": ["The spectrum is that of independent particles, without local fields or spin–orbit coupling. The free electrons' damping isn't calculated, but taken as 0.1 eV. The transitions between bands are smeared by 0.1 eV, and their lifetimes, which would smooth peaks and dips, are left out.", "A reflectance is a flat surface's at normal incidence, and the colour is that of its mirror reflection in daylight. They and ε are means over polarisations. The film is free-standing and has that mean ε, and the sunlight is AM1.5G. The sphere is far smaller than the wavelength, and a value for a range is a mean over photon energy. The dip is the lowest clear local minimum from 390 to 750 nm, and its place is only rough.", "Local fields would change ε most for light polarised perpendicular to its layers.", "The lowest plasmon is taken as the first energy at which ε₁ rises through zero with an ε₂ under 2, or under 5 if that zero is sharp. The strongest peak of energy loss can lie far higher. Over 8 eV ε₁ often grazes zero, so the plasmon can be many eV wide, and another zero could have counted. Its energy hasn't been tested against measurement."], "structure": {"cell": {"a": 4.091, "c": 16}, "sites": [["Pt", "4e", 0, 0, 0.1608], ["Sb", "2c", "1/3", "2/3", 0.25], ["Te", "4f", "1/3", "2/3", 0.5807]], "relaxed_in": "r²SCAN+rVV10", "starting_structure": "a calculated one from the Alexandria database"}, "values": {"unscreened_plasma_energy_of_free_electrons_eV": 3.73, "least_unscreened_plasma_energy_over_polarisations_eV": 3.5, "polarisation_of_plasmon_and_onset": "none, as they are those of the mean ε", "lowest_plasmon_eV": 18.84, "interband_onset_eV": null, "reflectance_percent": {"450 nm": 59, "550 nm": 53, "633 nm": 51, "650 nm": 53}, "permittivity_at_633_nm": {"ε1": -0.59, "ε2": 18}, "dip_in_reflectance": {"wavelength_nm": 610, "reflectance_percent": 51}, "interband_ε2": {"0.5 eV": 52, "0.75 eV": 42, "1 eV": 54, "1.25 eV": 43, "1.5 eV": 26, "2 eV": 18, "3 eV": 14, "5 eV": 6.8}, "plasmonic_quality_−ε1/ε2_at_633_nm": 0.03, "colour_CIELAB": {"L*": 78, "a*": -1, "b*": -4, "C*": 5}, "sunlight_absorbed_by_an_opaque_piece_percent": 39, "daylight_through_a_10_nm_film_percent": 22, "width_of_hyperbolic_range_eV": 0.0, "absorption_of_a_small_sphere_in_water_um2_per_um3": {"400 to 700 nm": 14, "700 to 1350 nm": 4.6}, "mean_interband_ε2_from_800_to_2500_nm": 44}, "ground_state": {"method": "r²SCAN+rVV10", "program": "dft", "energy_above_hull_meV_per_atom": 31, "magnetic_order": "none"}, "notes_on_the_results": {"notes": ["The free electrons' plasma energy is 3.73 eV (3.8 across c and 3.5 along c). The mean ε₁ first rises through zero at 0.66 eV, but with an ε₂ of 47 that is too damped to count as a plasmon. The lowest zero that is sharp, or has little loss, is the plasmon at 18.84 eV.", "Up to 8 eV, the mean ε₂ of the transitions between bands has local peaks of 56 at 1.0 eV and 7.7 at 5.8 eV. It is already over 1 at 0.3 eV, the lowest energy that is looked at, so no onset is given. A clear window, in which it stays under 1 just above the plasmon, is looked for only where the plasmon lies under 5 eV.", "At 633 nm, by axis, ε is −1.7 + 22i across c and 1.7 + 11i along c. Depending on the polarisation, it reflects 56% across c and 42% along c, a contrast of 15 points by the unrounded values.", "The absorption of a small sphere of it in water has no strong, clear peak between 0.5 and 5 eV, but rises to 72 μm² per μm³ by 5 eV. The sphere's plasmon needs ε₁ near −3.5 and a small ε₂.", "From 1.92 eV to 2.58 eV, ε₁ is negative for one polarisation and positive for another, and that is the widest of several such stretches. But to count as hyperbolic it has to be larger in size than ε₂ in both, and no such range is 0.05 eV wide. Within that stretch it comes nearest at 2.42 eV, where ε is −3.9 + 21i across c and 4.4 + 23i along c."]}, "run_times": {"this_property": ["r²SCAN+rVV10 single point with independent-particle optics (10 atoms, 363 k-points, 170 bands, k·p interpolation between the k-points): 2.0 min on 4 vCPUs (AMD EPYC)."]}}